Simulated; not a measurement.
{"film": "amorphous In–Ga–Zn oxide (In:Ga:Zn = 1:1:4)", "defect": "an oxygen vacancy", "method": "Plane-wave PAW DFT in VASP 6.6.1, with the potentials In_d, Ga_d_GW, Zn, O and H, at 450 eV, in a periodic amorphous cell of about 72 metal atoms, made self-consistent at the one k-point (¼, ¼, ¼). Each run begins with a rough one in PBEsol, which in a charged cell gives a BRMIX warning, as it starts from neutral atoms. Every run is a single point at a structure that r²SCAN relaxed in our DFT code, in a cell that a learned potential had quenched. A defect's structure is a minimum from a search about one site. It needn't be the lowest there, nor its charge the stable one. The cell has one defect for about 100 O, and a uniform background cancels any charge. Its O are matched to the perfect film's by the least movement, which also names any vacant site, and a distance from the defect is from the nearest of that site and its H. r²SCAN and LAK are meta-GGAs, and HSE06 is a screened hybrid. A quadrupole coupling, as NMR sees it, is C_Q = eQV_zz/h, where V_zz is the largest principal value in size of the electric field gradient at the nucleus, with the atoms at rest and no spin. η is that tensor's asymmetry, from 0 to 1, and near 1 the sign of C_Q means little. Q is 2.85783 for ²H, −25.58 for ¹⁷O, 772 for ¹¹⁵In, 107 for ⁷¹Ga and 122 for ⁶⁷Zn, in mb (Pyykkö, Mol. Phys. 116, 1328, 2018), the last good to 8%. The cores are frozen, so their polarisation is left out. The atoms described are any H, any hydroxyl's O, the nearest metal to any H on metal and, where electrons are trapped, the nearby metal or pair of metals whose spheres gain most s electrons in r²SCAN. Beside an H, those must also match the metals that hold the electrons in our DFT code. If that leaves no O or no metal, the most changed one is added, which is that within 4 Å whose 1s level the defect moves most, up or down. In, Ga and Zn count as bonded to O within 2.65, 2.35 and 2.5 Å, and to H within 2.45, 2.2 and 2.25, and H to O within 1.3.", "film's_making": "The film is modelled by 6 cubic, periodic and stoichiometric cells of 156 atoms, with no surface and no hydrogen of their own. A learned potential cooled each from a melt, at 10 K/ps from 1,900 to 700 K, at no pressure. 2 more of this film's cells were dropped for beginning to crystallise. r²SCAN relaxed the cells to zero pressure, though a cube keeps a shear stress of about 1 GPa, and aged them: it put a vacancy (neutral, and +2) or a proton at each O, or a hydride beside each metal atom, relaxed, undid that and relaxed again, and kept any form that was over 0.04 eV lower with no O–O or metal–metal bond. A wider search can still find lower ones. A sputtered or ALD film isn't made so, and its structure may differ.", "known_errors": "Against PySCF's r²SCAN with all electrons in 11 small molecules, the gradients at In, Ga and Zn were on average 10 to 12% too small with the usual potentials, and 2 to 4% with semicore ones, which free the next s and p shells. With either they were about 4% too small at O, and 3% too large at H. In four cells of amorphous InGaZnO₄, semicore potentials raised In's by 10%, Ga's by 9% and Zn's by 4%. No value here is corrected for that. In five defects' cells with the usual potentials, a cutoff of 600 eV or four k-points moved an element's in r²SCAN by under 1% on average. No larger cell was tried, and no second code has repeated a film.", "lab_check": "Against seven measured couplings of Zn, Ga and O in crystalline oxides and hydroxides, r²SCAN's median miss was 20%, which misses our bar of 15%, LAK's 20% and HSE06's 18%. r²SCAN's were 20 to 26% too small at three Ga, 43% at the one Zn, and up to 17% too large at three O. With semicore potentials, which we tried afterwards, its median miss was 18%. We found none at In or H, or in a film.", "series": "Quadrupole couplings: oxygen vacancies in amorphous In–Ga–Zn oxide (In:Ga:Zn = 1:1:4)", "cell": {"name": "cell 4, site 133", "atoms_with_no_defect": "In12 Ga12 Zn48 O84", "side_Å": 12.52, "film's_density_g/cm³": 5.7}, "charge": "0", "metals_about_the_vacant_site_in_the_perfect_film": "Zn4", "atoms_within_4_Å_of_the_defect_or_described_below,_by_their_numbers_in_this_cell,_xyz_in_Å": "the vacant site: 0.00 0.00 0.00; Zn 56: 0.45 -0.98 1.03; Zn 63: -0.45 1.36 1.06; Zn 48: -1.72 -0.82 0.04; O 106: 2.25 -1.33 0.49; Zn 33: 2.69 0.07 -0.83; O 110: 0.41 -1.77 -2.39; O 104: -1.12 -2.85 0.15; O 138: 0.76 2.89 0.89; O 108: -2.71 -0.51 -1.60; O 134: 1.07 -1.02 2.90; Zn 64: -1.26 -0.82 -2.94; Zn 49: 0.47 -3.18 -0.99; O 133: -2.25 2.30 1.04; O 99: 2.53 1.93 -1.23; O 124: -2.99 -0.75 1.55; Zn 67: 0.92 3.19 -1.03; O 83: -0.49 1.62 3.07; In 3: 3.17 -0.26 2.12; Ga 13: 0.02 0.11 3.92; O 152: -2.43 2.56 -1.81", "about_this_form": ["Zn 33 gains under 0.2 e of Bader charge in our DFT code's r²SCAN, or a tenth of the two trapped electrons, so it isn't counted as sharing them."], "nuclei": [{"nucleus": "¹⁷O of atom 124", "is": "the most changed O within 4 Å", "neighbours_(and_how_many_O_each_metal_has)": "Ga at 1.90 Å (4 O), Zn at 1.94 Å (4 O), Zn at 1.98 Å (3 O), Zn at 2.06 Å (4 O)", "from_the_defect_Å": 3.45, "in_the_perfect_film": "Ga at 1.84 Å (4 O), Zn at 1.91 Å (4 O), Zn at 1.94 Å (4 O)", "moved_from_there_Å": 0.34, "in_the_perfect_film_in_r²SCAN": {"C_Q_MHz": 1.75, "η": 0.57}, "C_Q_MHz": {"r²SCAN": -1.22, "LAK": -1.14, "HSE06": -1.31}, "η": {"r²SCAN": 0.38, "LAK": 0.49, "HSE06": 0.35}}, {"nucleus": "⁶⁷Zn of atom 56", "is": "a metal with a share of the trapped electrons", "neighbours": "O at 1.92 and 1.97 Å; nearest metal Zn at 2.39 Å", "from_the_defect_Å": 1.49, "in_the_perfect_film": "O at 1.92, 1.96, 1.96 and 2.08 Å; nearest metal Zn at 2.76 Å", "moved_from_there_Å": 0.64, "s_electrons_gained_in_r²SCAN": 0.11, "in_the_perfect_film_in_r²SCAN": {"C_Q_MHz": 20.8, "η": 0.8}, "C_Q_MHz": {"r²SCAN": 37.0, "LAK": 37.6, "HSE06": 38.2}, "η": {"r²SCAN": 0.61, "LAK": 0.63, "HSE06": 0.66}}, {"nucleus": "⁶⁷Zn of atom 33", "is": "a metal that gains s electrons but holds little of the trapped ones", "neighbours": "O at 1.91, 1.92, 1.97 and 2.17 Å; nearest metal Zn at 2.74 Å", "from_the_defect_Å": 2.82, "in_the_perfect_film": "O at 2.02, 2.03, 2.04 and 2.11 Å; nearest metal Zn at 2.86 Å", "moved_from_there_Å": 0.94, "s_electrons_gained_in_r²SCAN": 0.07, "in_the_perfect_film_in_r²SCAN": {"C_Q_MHz": 24.6, "η": 0.29}, "C_Q_MHz": {"r²SCAN": 30.9, "LAK": 31.5, "HSE06": 31.8}, "η": {"r²SCAN": 0.72, "LAK": 0.71, "HSE06": 0.76}}], "other_atoms_within_4_Å": {"columns": "the atom (and its neighbours), its distance from the defect in Å, C_Q in MHz in the perfect film in r²SCAN, the same here in r²SCAN, LAK and HSE06, and η here in r²SCAN", "rows": ["Zn 63 (3 O, was 4 O) 1.78 -21.4 13.0 -14.0 -14.2 1.00", "Zn 48 (3 O, was 4 O) 1.91 19.6 16.8 17.1 17.1 0.81", "O 106 (InZn3) 2.66 -2.27 1.69 1.62 1.76 0.28", "O 110 (InZn3) 3.00 -2.12 2.55 2.47 2.52 0.54", "O 104 (InZn3) 3.06 -2.22 -2.09 -1.94 -2.26 0.11", "O 138 (InZn3) 3.12 -3.26 -3.99 -3.79 -4.20 0.91", "O 108 (Zn4) 3.19 3.38 3.71 3.53 3.80 0.80", "O 134 (InGaZn2) 3.25 -3.56 -2.81 -2.62 -2.99 0.45", "Zn 64 (4 O) 3.30 -22.8 24.8 25.3 25.1 0.43", "Zn 49 (4 O) 3.37 19.2 20.1 20.6 20.6 0.61", "O 133 (InGaZn2) 3.38 -1.58 1.52 1.49 1.60 0.80", "O 99 (Zn4) 3.41 1.64 -2.74 -2.65 -2.78 0.45", "Zn 67 (4 O, was 5 O) 3.47 27.9 40.2 41.1 40.4 0.56", "O 83 (InGaZn) 3.50 4.28 4.16 3.91 -4.41 1.00", "In 3 (5 O) 3.82 209 246 244 259 0.32", "Ga 13 (4 O) 3.92 18.8 -13.1 -13.1 -13.5 0.82", "O 152 (GaZn2) 3.97 4.36 4.26 3.89 4.48 0.39"]}, "run_times": ["r²SCAN ground state, with core levels and field gradients, in VASP, 2 runs (155 to 156 atoms): 579 to 666 s each on 16 vCPUs (AMD EPYC).", "LAK ground state, with core levels and field gradients, in VASP (155 atoms): 446 s on 16 vCPUs (Intel Xeon).", "HSE06 ground state, with core levels and field gradients, in VASP (155 atoms): 2,556 s on 16 vCPUs (Intel Xeon)."]}